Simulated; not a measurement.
{"formula": "ZnAs2", "space_group": "P2_1/c", "property": "point defect", "of": {"defect": "Se on As's site", "site": ["As", "4e", 0.067, 0.7442, 0.8924]}, "method": {"name": "HSE06 supercell at one k-point, with the atoms held where r²SCAN left them after a search in PBEsol, and corrected for its size", "program": "VASP 6.6.1, with our DFT code for the band gap and the permittivities, and pydefect 0.10.1 for the correction", "known_error": "Twenty donors' levels were 0.13 eV from measured ones on average, but the eight deeper than 0.1 eV were 0.3 off and the worst 1.2."}, "notes": ["Only the nearest neighbours are listed, so longer bonds may be left out."], "caution": "Some of these results are doubtful; see the notes after them.", "structure": {"cell": {"a": 9.274, "b": 7.69, "c": 8.015, "beta": 102.48}, "sites": [["Zn", "4e", 0.0817, 0.2493, 0.3946], ["Zn", "4e", 0.3888, 0.6002, 0.2232], ["As", "4e", 0.067, 0.7442, 0.8924], ["As", "4e", 0.2377, 0.5127, 0.4329], ["As", "4e", 0.2434, 0.5082, 0.9364], ["As", "4e", 0.3852, 0.5759, 0.7194]], "relaxed_in": "r²SCAN", "starting_structure": "a measured one from the Crystallography Open Database"}, "values": {"host_band_gap_eV": 0.91, "stable_charges": [1, -1], "further_charges_may_be_stable": true, "transition_levels": [{"charges": "+1/-1", "above_valence_band_eV": 0.87, "below_conduction_band_eV": 0.04}]}, "ground_state": {"method": "r²SCAN", "program": "our DFT code", "energy_above_hull_meV_per_atom": 0, "magnetic_order": "none"}, "notes_on_the_results": {"notes": ["Charges from +1 to −1 were calculated, in a supercell of 48 atoms whose images lie 10.9 Å apart. There, at one mean-value k-point, away from Γ, VASP relaxed twelve defect structures with PBEsol, and then, with r²SCAN, the best at each charge that the defect held. A relaxation stops, often at its first step in the second functional, once it is predicted to gain under 4 meV more in the first or 8 meV in the second, and that gain is counted. One that runs out of steps may have up to 50 meV left. The size correction (after Kumagai and Oba) uses a static permittivity of 11.2 to 12.5 by axis, from our DFT code's perturbation theory with r²SCAN. That functional gives this crystal a direct gap of only 0.52 eV, so the permittivity is a rough one, from a coarse k-mesh that avoids the points of high symmetry. Of three sites it is on the one that is lowest at a charge of +1, by 0.07 and 0.09 eV in PBEsol. Its other charges were started only there, and on another site its levels may differ. Of the four sites that As has, only three were calculated.", "VASP then ran HSE06 on two of the defect's structures and on the perfect cell, with the atoms held. Those are the states that were stable in r²SCAN or might become so, and the hybrid hasn't tested any other charge. The valence-band top is the perfect cell's highest level, moved by r²SCAN's step from its k-point to the true top, and the gap of 0.9 eV is HSE06's by our DFT code.", "As the Fermi level rises through the gap, the defect's charge goes from +1 to −1. (+1/−1) lies 0.87 eV above the valence-band top and 0.04 eV below the conduction-band bottom. It takes more than one electron at once, but there the charge 0 lies 0.03 eV higher by a hydrogen-like estimate, so near that a negative U isn't shown.", "Counting from the valence-band top, the study from r²SCAN's energies, in the same gap, has (+1/−1) at 0.73 eV.", "At a charge of +1, it has 2 As at 2.46 Å and 2 Zn at 2.52 Å, where As had 2 Zn at 2.41 Å and 2 As at 2.42 Å. At a charge of −1, it has 2 Zn at 2.42 Å and 1 As at 2.42 Å, where As had 2 Zn at 2.41 Å and 2 As at 2.42 Å, and one As atom has moved 1.2 Å away from the defect's site.", "The level (+1/−1) lies so near the conduction-band bottom that the charge −1 may not be stable.", "The remaining notes are on the crystal's structure and ground state.", "At its size, the gap in r²SCAN is typically 20 to 40% too narrow, by our tests, and can be under half the real one."]}, "run_times": {"this_property": ["Our DFT code, r²SCAN single point (24 atoms, 3×3×3 k-mesh): 22 s on 4 vCPUs (AMD EPYC).", "Our DFT code, HSE06 single point with band energies (24 atoms, 30 k-points, bands at 2 k-points): 3.9 min on 32 vCPUs (AMD EPYC).", "Our DFT code, r²SCAN single point with band energies (24 atoms, 36 k-points, bands at 4 k-points): 10 s on 16 vCPUs (AMD EPYC).", "Our DFT code, r²SCAN DFPT permittivity and Born charges with their ground state (24 atoms, 18 k-points): 9.9 min on 16 vCPUs (AMD EPYC).", "Our DFT code, r²SCAN DFPT Γ-point phonons with their ground state (24 atoms, 18 k-points): 60 min on 16 vCPUs (AMD EPYC).", "pydefect, finite-size charge corrections, 13 runs: 2 to 3 s each on 4 vCPUs (AMD EPYC), summing to 31 s.", "Its runs, timed or not, include those on the perfect crystal, and the semilocal search for the defect's structures."]}}